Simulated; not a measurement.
{"formula": "Sc2CoRh", "space_group": "P4/mmm", "property": "magnetic ground state among collinear orders", "method": {"name": "r²SCAN", "program": "dft", "known_error": "On metals of V to Ni other than oxides and halides in our tests, it told rightly whether a magnet has a net moment or is an antiferromagnet in 82 of 96, made strong magnets' net moments 14% too large on average, and gave moments to 13 of 22 that have no magnetic order. Its competing phases and elements may have used any of our builds. Put on one zero, their energies agreed within 0.13 meV per atom in nine of ten, but about one magnetic run in fifty ended in another state."}, "notes": ["The moments are spins alone, and a site's is that within a sphere whose radius is about 0.4 of its atom's shortest bond.", "r²SCAN puts the magnetic metals Cr, Fe and Co too low in energy beside many of their compounds, so one that has been made can seem unstable, most of all where that element is among its competing phases.", "Plain r²SCAN's moments in the antiferromagnetic metals that we tested were about right where the measured ones are large, but 1 to 2 μB too high where those are about 2 μB or less. Plain r²SCAN also gives moments, small or large, to many metals that have no magnetic order."], "caution": "Some of these results are doubtful; see the notes after them.", "structure": {"cell": {"a": 4.514, "c": 3.165}, "sites": [["Sc", "2e", 0, 0.5, 0.5], ["Co", "1a", 0, 0, 0], ["Rh", "1c", 0.5, 0.5, 0]], "relaxed_in": "r²SCAN", "starting_structure": "a calculated one from the Alexandria database"}, "values": {"magnetic_order": "antiferromagnetic", "kind_of_order_is_decided_in_this_method": true, "net_moment_μB_per_formula_unit": 0.0, "site_moments_μB": {"Co": [1.29, -1.29]}, "list_of_orders": [{"order": "the ground state's order (spins opposed in none of the Co–Co pairs at 3.16 Å and all at 4.51 Å)", "energy_meV_per_magnetic_atom": -37}, {"order": "parallel spins", "energy_meV_per_magnetic_atom": 0}, {"order": "spins opposed in all of the Co–Co pairs at 3.16 Å and none at 4.51 Å", "energy_meV_per_magnetic_atom": 2.8}, {"order": "spins opposed in half of the Co–Co pairs at 3.16 Å and none at 4.51 Å", "energy_meV_per_magnetic_atom": 22}]}, "ground_state": {"method": "r²SCAN", "program": "dft", "energy_above_hull_meV_per_atom": 3}, "notes_on_the_results": {"notes": ["By their coarse meshes of k-points, the list's energies can be several meV off.", "Spins are parallel out to 3.16 Å, and opposed in all of the Co–Co pairs at 4.51 Å and in all at 5.51 Å. The spins form alternating (110) layers, 3.2 Å apart.", "This is the lowest state found from ten collinear starts. The list's distances and energies, per Co, are from rougher runs with fewer k-points, on the structure relaxed from parallel spins. With the full k-points, and relaxed only where that promised a gain, this state lies 43 meV per Co below parallel spins. Relaxing this order promised next to no gain, so its structure is the one to which the parallel start relaxed. The list leaves out further states, from +25 up."]}}